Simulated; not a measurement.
{"formula": "AlBr3", "space_group": "P2_1/c", "property": "relaxed structure and ground state", "method": {"name": "r²SCAN0", "program": "dft", "in_general": "The crystal is relaxed with density functional theory in a plane-wave PAW code, using r²SCAN0, a hybrid of r²SCAN with a quarter of exact exchange, with spin. DFT starts from a learned potential's guess (PET-MAD or PET-OMat) where that lies near the starting structure, and from the starting structure too where the guess goes far. A few collinear magnetic orders are tried wherever a moment survives, and the relaxation keeps the starting symmetry unless such an order lowers it. All this is at 0 K, for perfectly ordered crystals, without zero-point energy, spin–orbit coupling, a Hubbard U or long-range dispersion forces. Here r²SCAN relaxes each crystal first and searches its magnetic orders. r²SCAN0 then relaxes it again on a coarser k-mesh, and its energy is corrected to the usual mesh by the change that r²SCAN shows between the two. In HSE06, where we tested it, that leaves an error of about 2 meV per atom in an insulator, and up to 20 in a metal. Where both functionals give a crystal no moments and a gap of over 0.15 eV, and r²SCAN shows that the coarser mesh displaces its structure, that is corrected in the same way."}, "structure": {"cell": {"a": 7.579, "b": 7.22, "c": 10.447, "beta": 96.99}, "sites": [["Al", "4e", 0.1966, 0.0907, 0.0508], ["Br", "4e", 0.0802, 0.5682, 0.3556], ["Br", "4e", 0.2494, 0.113, 0.5092], ["Br", "4e", 0.4008, 0.5831, 0.6671]], "relaxed_in": "r²SCAN0", "starting_structure": "a measured one from the Crystallography Open Database", "before_relaxation": {"space_group": "P2_1/c", "cell": {"a": 7.525, "b": 7.095, "c": 10.301, "beta": 96.45}, "sites": [["Al", "4e", 0.1975, 0.0918, 0.0508], ["Br", "4e", 0.0815, 0.5686, 0.3537], ["Br", "4e", 0.2499, 0.1075, 0.5096], ["Br", "4e", 0.4007, 0.5847, 0.6676]]}}, "values": {"volume_Å3_per_atom": 35.46, "density_g_per_cm3": 3.12, "formation_energy_eV_per_atom": -1.334, "band_gap_eV": 6.47, "least_direct_gap_eV": 6.47, "magnetic_order": "none"}, "measured": ["Measured at 293 K: a = 7.525 Å, b = 7.095 Å, c = 10.301 Å and β = 96.45° (Acta Chemica Scandinavica, 1997; COD 1557154). The relaxed volume is 3.8% larger. In the measured cell, the relaxed fractional coordinates put every atom within 0.04 Å of its measured place."], "notes_on_the_results": {"notes": ["Relaxed AlBr₃: space group P2_1/c, 16 atoms in the primitive cell, 35.46 Å³ per atom, 3.12 g/cm³", "Neighbours: Al has 4 Br (2 at 2.23, 1 at 2.41 and 1 at 2.43 Å) [AlBr₄ tetrahedron, angles 94 to 121°]. Br1 has 2 Al at 2.41 and 2.43 Å (86° apart). Br2 has 1 Al at 2.23 Å. Br3 has 1 Al at 2.23 Å. The shortest Al–Al distance is 3.31 Å.", "The strongest bonds, judged by their lengths, form separate Al₂Br₆ groups, and the shortest contact between those is Al–Br at 4.02 Å.", "Formation energy: −1.334 eV per atom, from fcc Al (space group Fm-3m) and solid Br₂ (space group Cmce).", "Magnetism: no moments.", "r²SCAN had relaxed the crystal to 35.51 Å³ per atom.", "Band gap (r²SCAN0): 6.47 eV, direct, at Γ. On this structure r²SCAN's gap is 4.81 eV, and direct."]}, "run_times": {"this_calculation": ["r²SCAN single point, 2 runs (16 atoms): 6 s (8 k-points) and 16 s (18 k-points, spin-polarised) on 4 vCPUs (Intel Xeon).", "r²SCAN single point (16 atoms, 75 k-points): 5 s on 16 vCPUs (AMD EPYC).", "r²SCAN relaxation, 2 runs (16 atoms): 6 s (75 k-points, 2 steps) and 8 s (18 k-points, 7 steps) on 16 vCPUs (Intel Xeon).", "r²SCAN0 relaxation (16 atoms, 8 k-points, 4 steps): 28 s on 16 vCPUs (AMD EPYC).", "r²SCAN single point with band energies (16 atoms, 18 k-points, bands at 55 k-points): 6 s on 16 vCPUs (AMD EPYC).", "r²SCAN single point with band energies (16 atoms, 18 k-points, bands at 5 k-points): 14 s on 4 vCPUs (Intel Xeon).", "r²SCAN0 single point (16 atoms, 12 k-points): 9 s on 16 vCPUs (AMD EPYC).", "Together these used 19 vCPU-minutes."]}}